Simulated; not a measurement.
{"film": "amorphous In–Ga–Zn oxide (In:Ga:Zn = 3:2:1)", "defect": "two H in an oxygen vacancy", "series": "Pairs of H in oxygen vacancies in amorphous In–Ga–Zn oxide (In:Ga:Zn = 3:2:1), from site to site", "method": "Plane-wave PAW DFT in our DFT code, at the one k-point (¼, ¼, ¼) and at the film's own fixed lattice. r²SCAN found the structures, with the middle of a smooth cutoff at 330 eV in the searches and then at 540 eV. HSE06, DD-PBE0 and HISS are single points at those structures, at 510 eV. DD-PBE0 has 1/ε∞ = 0.267 of exact exchange, by the film's calculated ε∞, and HISS is a double range-separated hybrid. An even number of electrons was relaxed without spin, and then tested for a lower magnetic state in r²SCAN, but in the hybrids only at saddles with a narrow gap. \"HSE06, relaxed\" is no single point, but has each structure converged again in HSE06. At each charge DFT relaxed starting structures about the site, and for a full shell that stayed there a learned potential proposed more. The lowest form at the site was taken, which needn't be the lowest in the cell. Where hops were searched, it then settled, step by step, into any lower minimum that it reaches with its electrons kept, either over less than 0.2 eV or, if that minimum is no hop away, by a way no higher than its lowest hop. Values are for the settled form unless they say otherwise. At charge 0 only forms with both H on metals were searched, and others may lie lower. At +2, which was searched less widely, the pair is H₂, or one H on metal with a hydroxyl near it. A formation energy has the Fermi level at the conduction edge, counts O from ½O₂ and H from ½H₂ at rest, and has Kumagai and Oba's correction for a charge's images. A level (q/q′) is the Fermi level at which those charges tie. Levels are counted from the same method's conduction edge in the perfect cell, with its atoms at rest, so a negative one is in the gap and a positive one in the band. That edge is at Γ, from a 2×2×2 mesh. Electrons that spread over more than a quarter of the atoms are the band's, and give no value. Atoms' shares and charges, lengths and harmonic wavenumbers are r²SCAN's. A free energy adds the ideal gas and three modes for each atom that comes or goes, and no other change in the film's vibrations or edges. To see whether the glass itself had relaxed, each full shell's form was undone, with any missing O put back in the best of up to 25 holes. A form one hop away wasn't, and may include such a gain. It's the end of one of the lowest few hops, and others may end lower. In, Ga and Zn count as bonded to O within 2.65, 2.35 and 2.5 Å, and to H within 2.45, 2.2 and 2.25. A bond to O is broken or made if it passes that by 0.15 Å on both sides. Coordinates are in Å from the O, the vacant site, the H or the middle of two H.", "film's_making": "The film is modelled by 8 cubic, periodic and stoichiometric cells of 174 atoms, with no surface and no hydrogen of their own. A learned potential cooled each from a melt, at 10 K/ps from 1,900 to 700 K, at no pressure. r²SCAN relaxed the cells to zero pressure, though a cube keeps a shear stress of about 1 GPa, and aged them: it put a vacancy (neutral, and +2) or a proton at each O, or a hydride beside each metal atom, relaxed, undid that and relaxed again, and kept any form that was over 0.04 eV lower with no O–O or metal–metal bond. A wider search can still find lower ones. A sputtered or ALD film isn't made so, and its structure may differ.", "known_errors": "At 34 sites r²SCAN's search was repeated with twice the effort and another seed. Of their 60 forms, 49 kept their energy within 0.05 eV. Seven came out lower, by up to 0.4 eV (about 30% of r²SCAN's gap), and four higher, by up to 0.75. Forms in five compositions were relaxed again in cells eight times as large, in r²SCAN at the lower cutoff and with no new search. Some bare vacancies then gave their electrons to the band, and fell by 0.4 to 1.5 eV (30% of r²SCAN's gap or more), so the small cell can hold forms that a film wouldn't. They were all three neutral ones whose filled level lay within 0.3 eV of the conduction edge, three of 13 from there to 0.7, and seven of nine at +1 within 0.6, but none of 13 deeper forms. With electrons kept at the defect, 39 levels moved by 0.05 eV (root mean square; 4% of that gap), and 81 formation energies by 0.06, but 20 others, in which more than five atoms move over 0.5 Å, by 0.18 (15%). At the same structures, 16 r²SCAN levels differed in VASP by 0.04 eV, and 40 formation energies by 0.07 (root mean squares; 3 and 5% of the gap). From each method's conduction edge, 29 levels lay on average 0.57 eV higher in r²SCAN than in the RPA with G₀W₀'s edge, and 0.40 higher in HSE06 (19 and 14% of G₀W₀'s gap). DD-PBE0's and HISS's differed from the RPA's by 2 and 5% of it (root mean squares), though their gaps are 17% wider.", "lab_check": "We found no measured thermodynamic level or formation energy of this defect in an amorphous film, so those and their trends with composition are unchecked. HSE06's gap of amorphous InGaZnO₄ is 21% under measured ones, and DD-PBE0's and HISS's are 8 to 9% over.", "cell": {"atoms": "In36 Ga24 Zn12 O102", "side_Å": 13.08, "film's_density_g/cm³": 6.15}, "site": "cell 8, site 126 (InGa2), an O that was chosen at random, apart from its cell's others", "that_O_in_the_perfect_film": {"its_metals_(and_how_many_O_each_has)": "Ga at 1.86 Å (4 O), Ga at 1.95 Å (5 O), In at 2.15 Å (6 O)", "Bader_charge_e": -1.3, "electron's_potential_energy_over_the_mean_at_O_eV": -0.34}, "cell's_gap_eV": {"r²SCAN": 1.42, "HSE06": 2.54, "DD-PBE0": 3.39, "HISS": 3.45, "HSE06, relaxed": 2.6}, "calculated_static_permittivity_in_the_correction": 14.0, "charges": [{"charge": "+2", "starting_structures": "31, of which 3 went to another place or bonding", "hydrogen_is": "one H on metal and a hydroxyl", "hydrogen": [{"nearest_O_Å": 2.539, "its_metals": "Ga at 1.53 Å (3 O)", "other_H_Å": 3.898, "Bader_charge_e": -0.36}, {"nearest_O_Å": 1.054, "next_O_Å": 1.4, "between_those_O_Å": 2.44, "nearest_O's_metals": "Ga at 1.86 Å (5 O), Ga at 2.02 Å (5 O)", "other_H_Å": 3.898, "Bader_charge_e": 0.64}], "has_settled_at_another_O_site": {"its_metals_(and_how_many_O_each_has)": "Ga at 1.86 Å (5 O), Ga at 1.90 Å (5 O), In at 2.27 Å (6 O)", "Bader_charge_e": -1.32, "electron's_potential_energy_over_the_mean_at_O_eV": 0.52}, "from_the_chosen_site_Å": 0.64, "film's_change": {"furthest_move": "O by 2.44 Å", "move_over_0.5_Å": "5 O and 2 Ga", "bonds_broken": "3 In–O and 2 Ga–O", "bonds_made": "4 In–O and 2 Ga–O"}, "atoms_within_3.5_Å_xyz": "O -0.11 -0.61 0.15; Ga -0.32 0.99 0.99; H 0.71 1.44 -1.11; H -0.71 -1.44 1.11; In 1.64 -1.69 0.06; O -1.66 2.03 0.41; O 1.17 2.07 1.47; Ga 0.42 1.13 -2.57; O -1.07 -1.95 1.95; O -0.57 0.67 2.85; O 2.42 -0.57 1.73; O -0.79 -0.04 -3.22; Ga 2.85 1.22 1.20", "H's_wavenumbers_cm⁻¹": [2077, 2046, 1349, 1171, 659, 589], "formation_energy_eV": {"r²SCAN": 2.19, "HSE06": 2.31, "DD-PBE0": 3.04, "HISS": 3.11, "HSE06, relaxed": 2.39}, "of_which_the_images'_correction_in_r²SCAN_eV": 0.38, "to_add_for_a_free_energy_eV": {"note": "Those two gases can't be in equilibrium together. In H₂, water sets a far lower potential for O, which wasn't calculated."}}, {"charge": "+1", "starting_structures": "2, of which 1 trapped their charge elsewhere in the film and 1 gave electrons to the conduction band", "no_form": "r²SCAN found none here, and the hybrids weren't tried."}, {"charge": "0", "starting_structures": "39", "hydrogen_is": "two H on metals", "hydrogen": [{"nearest_O_Å": 2.442, "its_metals": "Ga at 1.71 Å (4 O), In at 1.95 Å (5 O)", "other_H_Å": 2.101, "Bader_charge_e": -0.45}, {"nearest_O_Å": 2.647, "its_metals": "Ga at 1.51 Å (3 O)", "other_H_Å": 2.101, "Bader_charge_e": -0.32}], "from_the_chosen_site_Å": 0.6, "film's_change": {"furthest_move": "O by 0.71 Å", "move_over_0.5_Å": "1 O and 1 Ga", "bonds_made": "1 In–O"}, "atoms_within_3.5_Å_xyz": "H -0.26 -0.85 0.56; H 0.26 0.85 -0.56; Ga -0.08 0.56 -2.01; Ga -1.46 -0.35 1.68; O -1.94 1.28 0.88; In 1.00 -2.32 0.80; O 0.78 1.55 2.20; O -1.28 -0.66 -2.64; Ga 2.32 0.64 1.82; O 2.78 1.18 0.17; O 2.54 -1.74 -0.67; O 1.99 -1.18 2.33; O 1.51 0.05 -2.99; O -0.74 -2.33 2.45", "H's_wavenumbers_cm⁻¹": [2132, 1352, 1154, 618, 578, 550], "formation_energy_eV": {"r²SCAN": 3.73, "HSE06": 3.58, "DD-PBE0": 3.56, "HISS": 3.63, "HSE06, relaxed": 3.58}, "to_add_for_a_free_energy_eV": {"for its H, against 0.05 bar of H₂": {"100 °C": 0.62}, "note": "Those two gases can't be in equilibrium together. In H₂, water sets a far lower potential for O, which wasn't calculated."}}], "level_(+2/0)_from_the_conduction_edge_eV": {"r²SCAN": 0.77, "HSE06": 0.64, "DD-PBE0": 0.26, "HISS": 0.26, "HSE06, relaxed": 0.59}, "stable_charge_at_the_conduction_edge,_before_any_hop": {"r²SCAN": "+2", "HSE06": "+2", "DD-PBE0": "+2", "HISS": "+2", "HSE06, relaxed": "+2"}, "those_methods_agree_on_it": true, "formation_energy_of_this_site's_vacancy_with_no_H,_before_any_settling_elsewhere,_by_charge_eV": {"+2": {"r²SCAN": 3.38, "HSE06": 3.45, "DD-PBE0": 4.17, "HISS": 4.18, "HSE06, relaxed": 3.52}, "0": {"r²SCAN": 4.25, "HSE06": 4.08, "DD-PBE0": 4.11, "HISS": 4.46, "HSE06, relaxed": 4.05}}, "energy_of_filling_it_from_H₂,_for_each_H,_with_electrons_at_the_conduction_edge_eV": {"from charge 0 to 0": {"r²SCAN": -0.26, "HSE06": -0.25, "DD-PBE0": -0.27, "HISS": -0.41, "HSE06, relaxed": -0.24}, "from charge +2 to 0": {"r²SCAN": 0.18, "HSE06": 0.07, "DD-PBE0": -0.3, "HISS": -0.28, "HSE06, relaxed": 0.03}}, "note_on_the_runs": "A run of rough relaxations has up to four, with the time of all and the steps of the longest.", "run_times": ["rough r²SCAN relaxations of a search, in our DFT code, 29 runs (174 to 175 atoms): 105 to 1,635 s each on 4 vCPUs (AMD EPYC, Intel Xeon).", "relaxations with a learned potential, and not DFT, 2 runs (175 atoms): 7 to 9 s each on one shared H100.", "r²SCAN relaxation and single point, in our DFT code, 3 runs (174 to 175 atoms): 196 to 691 s each on 8 vCPUs (AMD EPYC, Intel Xeon).", "single points in HSE06, DD-PBE0, HISS, with the search for lower states, in our DFT code, 3 runs (174 to 175 atoms): 42 to 43 s each on one H100.", "HSE06 relaxation and single point, in our DFT code, 3 runs (174 to 175 atoms): 24 to 27 s each on one H100.", "r²SCAN force constants by finite differences, in our DFT code, 3 runs (174 to 175 atoms): 468 to 1,081 s each on 8 vCPUs (AMD EPYC, Intel Xeon).", "the molecule O₂ in each method, in our DFT code (2 atoms): 291 s on 8 vCPUs (AMD EPYC).", "the molecule H₂ in each method, in our DFT code (2 atoms): 179 s on 8 vCPUs (AMD EPYC).", "single points in r²SCAN, HSE06, DD-PBE0, HISS, with the search for lower states, in our DFT code (174 atoms): 135 s on one H100.", "single points in HSE06, with the search for lower states, in our DFT code (174 atoms): 41 s on one H100."]}